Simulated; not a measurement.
{"formula": "Ba2InSbO6", "space_group": "Fm-3m", "property": "Mössbauer parameters", "of": {"nucleus": "121Sb"}, "method": {"name": "r²SCAN", "program": "dft", "known_error": "In our tests its isomer shifts missed 16 measured ones by 0.5 mm/s on average, and its quadrupole couplings missed 83 measured ones of various elements, three of them Sb's, by 10% in the median."}, "notes": ["The parameters are for atoms at rest.", "The isomer shift is against InSb, from the density at the nucleus by a straight line that is fitted to measured shifts. In our tests that line put InSb itself at +0.47 mm/s, and not at zero. How well it ranks similar crystals hasn't been tested.", "The values leave out spin–orbit coupling.", "The remaining notes are on the crystal's structure and ground state.", "The gap of an oxide of Zn, Cd, In or tetravalent Sn in r²SCAN is often half the real one."], "structure": {"cell": {"a": 8.291}, "sites": [["Ba", "8c", 0.25, 0.25, 0.25], ["In", "4a", 0, 0, 0], ["Sb", "4b", 0.5, 0.5, 0.5], ["O", "24e", 0.26, 0, 0]], "relaxed_in": "r²SCAN", "starting_structure": "a calculated one from the Materials Cloud three-dimensional crystals database, as copied in the data set Massive Atomic Diversity"}, "values": {"sites": {"Sb": {"isomer_shift_mm_per_s": 8.38, "quadrupole_coupling_mm_per_s": 0}}}, "ground_state": {"method": "r²SCAN", "program": "dft", "energy_above_hull_meV_per_atom": 0, "magnetic_order": "none"}, "notes_on_the_results": {"notes": ["By Löwdin's projections, Sb's valence shell holds 0.93 s and 1.79 p electrons. These counts move charge from anions to cations, so they compare only between sites with like neighbours, and to about 0.03 electron. In a few test crystals an s electron was worth about −19 mm/s of shift, and a p electron +1."]}, "run_times": {"this_property": ["r²SCAN single point with electric field gradients (10 atoms, 7×7×7 k-mesh): 4 s on 4 vCPUs (AMD EPYC).", "r²SCAN single point (10 atoms, 7×7×7 k-mesh): 5 s on 4 vCPUs (AMD EPYC).", "Together these used 36 vCPU-seconds."]}}